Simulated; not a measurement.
{"formula": "Sm4Pd4Si3", "space_group": "C2/c", "property": "plasma frequency and Fermi velocity", "method": {"name": "r²SCAN", "program": "Our DFT code and BoltzTraP2 26.3.1", "known_error": "In our tests on 28 metals, its plasma frequencies missed the measured ones by 13% in the median and were mostly too high, most of all in the magnets Fe and FeSn, at 1.7 and 2.6 times the measured."}, "notes": ["BoltzTraP2 interpolated the bands from 2974 irreducible k-points. The sums over the Fermi surface are at 300 K, without spin–orbit coupling. The plasma frequency is Drude's, unscreened. All electrons are taken to have one mean free path λ, which isn't calculated. Correlations that make electrons heavier are left out.", "The remaining notes are on the crystal's structure and ground state.", "Sm is calculated as trivalent, with its 4f electrons held in the core, so their moment and levels are left out. Its PAW file is pslibrary's, regenerated with an added f projector that was set by agreement with VASP."], "structure": {"cell": {"a": 21.11, "b": 5.552, "c": 7.964, "beta": 108.95}, "sites": [["Sm", "8f", 0.0674, 0.1355, 0.1666], ["Sm", "8f", 0.1701, 0.3768, 0.8933], ["Pd", "8f", 0.0661, 0.3692, 0.5144], ["Pd", "8f", 0.2238, 0.1381, 0.3004], ["Si", "4e", 0, 0.6574, 0.25], ["Si", "8f", 0.1714, 0.1233, 0.5479]], "relaxed_in": "r²SCAN", "starting_structure": "a calculated one from the Materials Project"}, "values": {"plasma_frequency_eV": 1.96, "rms_fermi_velocity_1e5_m_per_s": 2.43, "resistivity_times_mean_free_path_1e-16_ohm_m2": 34.2, "lowest_plasma_frequency_eV": 1.68, "highest_plasma_frequency_eV": 2.31, "resistivity_times_mean_free_path_along_best_axis_1e-16_ohm_m2": 27.0, "resistivity_times_mean_free_path_along_worst_axis_1e-16_ohm_m2": 42.6}, "ground_state": {"method": "r²SCAN", "program": "our DFT code", "energy_above_hull_meV_per_atom": 49, "magnetic_order_without_4f_moments": "none"}, "notes_on_the_results": {"notes": ["The plasma frequency is 2.31 eV at 20° from c, 1.84 along b and 1.68 at 17° from [101], with a root mean square of 1.96. On their own k-mesh, these sums have 0.50 states per eV and atom at the Fermi level.", "The resistivity times λ is 27.0 × 10⁻¹⁶ Ω m² at 25° from c, 36.7 along b and 42.6 at 22° from [101], with a harmonic mean of 34.2."]}, "run_times": {"this_property": ["Our DFT code, r²SCAN single point with band energies, 14 runs (22 atoms, 135 k-points): from 30 s (bands at 58 k-points) to 83 s (bands at 595 k-points) on 16 vCPUs (AMD EPYC), summing to 15 min.", "BoltzTraP2, band interpolation and Boltzmann transport, 5 runs (22 atoms, 10 bands): from 4 s (58 irreducible k-points) to 68 s (2,974 irreducible k-points) on 4 vCPUs (AMD EPYC), summing to 87 s.", "Together these used 4.0 vCPU-hours."]}}